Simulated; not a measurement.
{"series": "Responses to fields and strains: Al0.67Sc0.33N with n Mg on cation sites and n Si on cation sites, in a cell of 48 formula units, stress-free", "what_changes": "the number n", "about": "These values are gathered from the members' own records, and the series may have further members that aren't given here. A pair of members is compared in the methods that have both. The methods disagree on it if two put it in opposite orders, each by more than any stated margin, and it's otherwise too close to tell if one is within that margin. Signs are counted likewise. A percentage is null where the mean size is within the margin. Agreement between methods doesn't show that they're right.", "quantities": [{"quantity": "the wurtzite phase's static permittivity along c", "methods_and_checks": ["DFT, for one domain at 0 K, from structures that the learned potential PET-MAD proposed. Each functional has its own relaxations. Against measurements, the static permittivity of stress-free cells in r²SCAN+rVV10 had errors of −35 to +15% (9 values) in AlN and its alloys."], "members": [{"member": "n = 0 (Al32Sc16N48)", "r²SCAN+rVV10": 12.93, "r²SCAN": 12.89, "PBEsol": 13.91, "LDA": 13.76, "HSE06": 12.78}, {"member": "n = 1 (Al30Sc16SiMgN48)", "r²SCAN+rVV10": 12.93, "r²SCAN": 12.89, "PBEsol": 13.91, "LDA": 13.78, "HSE06": 12.76}, {"member": "n = 2 (Al28Sc16Si2Mg2N48)", "r²SCAN+rVV10": 12.87, "r²SCAN": 12.83, "PBEsol": 13.84, "LDA": 13.71, "HSE06": 12.69}, {"member": "n = 4 (Al24Sc16Si4Mg4N48)", "r²SCAN+rVV10": 13.38, "r²SCAN": 13.28, "PBEsol": 14.51, "LDA": 14.56, "HSE06": 13.17}], "agreement": {"margin": 0.05, "all methods": {"on_each_member's_sign": {"agree": 4, "disagree": 0}, "on_each_pair's_order": {"agree": 4, "disagree": 0, "too_close_to_tell": 2}}, "r²SCAN against r²SCAN+rVV10": {"on_each_member's_sign": {"agree": 4, "disagree": 0}, "on_each_pair's_order": {"agree": 5, "disagree": 0, "too_close_to_tell": 1}, "mean_difference": -0.055, "mean_absolute_difference_as_percent_of_the_mean_size": 0.4, "mean_absolute_difference_in_changes_between_members_as_percent_of_their_mean_size": 11.8}, "PBEsol against r²SCAN+rVV10": {"on_each_member's_sign": {"agree": 4, "disagree": 0}, "on_each_pair's_order": {"agree": 5, "disagree": 0, "too_close_to_tell": 1}, "mean_difference": 1.02, "mean_absolute_difference_as_percent_of_the_mean_size": 7.8, "mean_absolute_difference_in_changes_between_members_as_percent_of_their_mean_size": 31.4}, "LDA against r²SCAN+rVV10": {"on_each_member's_sign": {"agree": 4, "disagree": 0}, "on_each_pair's_order": {"agree": 4, "disagree": 0, "too_close_to_tell": 2}, "mean_difference": 0.925, "mean_absolute_difference_as_percent_of_the_mean_size": 7.1, "mean_absolute_difference_in_changes_between_members_as_percent_of_their_mean_size": 69.3}, "HSE06 against r²SCAN+rVV10": {"on_each_member's_sign": {"agree": 4, "disagree": 0}, "on_each_pair's_order": {"agree": 5, "disagree": 0, "too_close_to_tell": 1}, "mean_difference": -0.178, "mean_absolute_difference_as_percent_of_the_mean_size": 1.4, "mean_absolute_difference_in_changes_between_members_as_percent_of_their_mean_size": 12.4}}}, {"quantity": "the wurtzite phase's e33, in C/m²", "methods_and_checks": ["DFT, for one domain at 0 K, from structures that the learned potential PET-MAD proposed. Each functional has its own relaxations. Against measurements, the constants e of stress-free cells in r²SCAN+rVV10 had errors of −13 to +24% (14 values) in AlN and its alloys."], "members": [{"member": "n = 0 (Al32Sc16N48)", "r²SCAN+rVV10": 2.52, "r²SCAN": 2.41, "PBEsol": 2.69, "LDA": 2.85, "HSE06": 2.53}, {"member": "n = 1 (Al30Sc16SiMgN48)", "r²SCAN+rVV10": 2.51, "r²SCAN": 2.4, "PBEsol": 2.67, "LDA": 2.84, "HSE06": 2.51}, {"member": "n = 2 (Al28Sc16Si2Mg2N48)", "r²SCAN+rVV10": 2.47, "r²SCAN": 2.36, "PBEsol": 2.62, "LDA": 2.81, "HSE06": 2.46}, {"member": "n = 4 (Al24Sc16Si4Mg4N48)", "r²SCAN+rVV10": 2.62, "r²SCAN": 2.47, "PBEsol": 2.83, "LDA": 3.1, "HSE06": 2.59}], "agreement": {"margin": 0.015, "all methods": {"on_each_member's_sign": {"agree": 4, "disagree": 0}, "on_each_pair's_order": {"agree": 5, "disagree": 0, "too_close_to_tell": 1}}, "r²SCAN against r²SCAN+rVV10": {"on_each_member's_sign": {"agree": 4, "disagree": 0}, "on_each_pair's_order": {"agree": 5, "disagree": 0, "too_close_to_tell": 1}, "mean_difference": -0.12, "mean_absolute_difference_as_percent_of_the_mean_size": 4.7, "mean_absolute_difference_in_changes_between_members_as_percent_of_their_mean_size": 26.1}, "PBEsol against r²SCAN+rVV10": {"on_each_member's_sign": {"agree": 4, "disagree": 0}, "on_each_pair's_order": {"agree": 5, "disagree": 0, "too_close_to_tell": 1}, "mean_difference": 0.172, "mean_absolute_difference_as_percent_of_the_mean_size": 6.8, "mean_absolute_difference_in_changes_between_members_as_percent_of_their_mean_size": 41.3}, "LDA against r²SCAN+rVV10": {"on_each_member's_sign": {"agree": 4, "disagree": 0}, "on_each_pair's_order": {"agree": 5, "disagree": 0, "too_close_to_tell": 1}, "mean_difference": 0.37, "mean_absolute_difference_as_percent_of_the_mean_size": 14.6, "mean_absolute_difference_in_changes_between_members_as_percent_of_their_mean_size": 100.0}, "HSE06 against r²SCAN+rVV10": {"on_each_member's_sign": {"agree": 4, "disagree": 0}, "on_each_pair's_order": {"agree": 5, "disagree": 0, "too_close_to_tell": 1}, "mean_difference": -0.0075, "mean_absolute_difference_as_percent_of_the_mean_size": 0.5, "mean_absolute_difference_in_changes_between_members_as_percent_of_their_mean_size": 28.3}}}, {"quantity": "the wurtzite phase's d33 with its plane clamped, in pm/V", "methods_and_checks": ["DFT, for one domain at 0 K, from structures that the learned potential PET-MAD proposed. Each functional has its own relaxations. Against measurements, the constants d of stress-free cells in r²SCAN+rVV10 had errors of −22 to +28% (9 values) in AlN and its alloys."], "members": [{"member": "n = 0 (Al32Sc16N48)", "r²SCAN+rVV10": 12.06, "r²SCAN": 11.32, "PBEsol": 14.52, "LDA": 15.29, "HSE06": 12.17}, {"member": "n = 1 (Al30Sc16SiMgN48)", "r²SCAN+rVV10": 12.05, "r²SCAN": 11.29, "PBEsol": 14.42, "LDA": 15.27, "HSE06": 12.09}, {"member": "n = 2 (Al28Sc16Si2Mg2N48)", "r²SCAN+rVV10": 12.09, "r²SCAN": 11.28, "PBEsol": 14.46, "LDA": 15.43, "HSE06": 12.02}, {"member": "n = 4 (Al24Sc16Si4Mg4N48)", "r²SCAN+rVV10": 13.76, "r²SCAN": 12.54, "PBEsol": 17.06, "LDA": 19.17, "HSE06": 13.48}], "agreement": {"margin": 0.05, "all methods": {"on_each_member's_sign": {"agree": 4, "disagree": 0}, "on_each_pair's_order": {"agree": 3, "disagree": 2, "too_close_to_tell": 1}}, "r²SCAN against r²SCAN+rVV10": {"on_each_member's_sign": {"agree": 4, "disagree": 0}, "on_each_pair's_order": {"agree": 3, "disagree": 0, "too_close_to_tell": 3}, "mean_difference": -0.883, "mean_absolute_difference_as_percent_of_the_mean_size": 7.1, "mean_absolute_difference_in_changes_between_members_as_percent_of_their_mean_size": 28.9}, "PBEsol against r²SCAN+rVV10": {"on_each_member's_sign": {"agree": 4, "disagree": 0}, "on_each_pair's_order": {"agree": 3, "disagree": 0, "too_close_to_tell": 3}, "mean_difference": 2.62, "mean_absolute_difference_as_percent_of_the_mean_size": 21.0, "mean_absolute_difference_in_changes_between_members_as_percent_of_their_mean_size": 55.8}, "LDA against r²SCAN+rVV10": {"on_each_member's_sign": {"agree": 4, "disagree": 0}, "on_each_pair's_order": {"agree": 3, "disagree": 0, "too_close_to_tell": 3}, "mean_difference": 3.8, "mean_absolute_difference_as_percent_of_the_mean_size": 30.4, "mean_absolute_difference_in_changes_between_members_as_percent_of_their_mean_size": 129.5}, "HSE06 against r²SCAN+rVV10": {"on_each_member's_sign": {"agree": 4, "disagree": 0}, "on_each_pair's_order": {"agree": 3, "disagree": 0, "too_close_to_tell": 3}, "mean_difference": -0.05, "mean_absolute_difference_as_percent_of_the_mean_size": 1.0, "mean_absolute_difference_in_changes_between_members_as_percent_of_their_mean_size": 24.8}}}, {"quantity": "the wurtzite phase's thickness coupling kt², in %", "methods_and_checks": ["DFT, for one domain at 0 K, from structures that the learned potential PET-MAD proposed. Each functional has its own relaxations. Against measurements, the coupling of stress-free cells in r²SCAN+rVV10 had errors of −4 to +94% (7 values) in AlN and its alloys."], "members": [{"member": "n = 0 (Al32Sc16N48)", "r²SCAN+rVV10": 21.0, "r²SCAN": 19.3, "PBEsol": 24.0, "LDA": 26.4, "HSE06": 21.4}, {"member": "n = 1 (Al30Sc16SiMgN48)", "r²SCAN+rVV10": 20.9, "r²SCAN": 19.2, "PBEsol": 23.8, "LDA": 26.2, "HSE06": 21.2}, {"member": "n = 2 (Al28Sc16Si2Mg2N48)", "r²SCAN+rVV10": 20.8, "r²SCAN": 19.0, "PBEsol": 23.6, "LDA": 26.3, "HSE06": 20.8}, {"member": "n = 4 (Al24Sc16Si4Mg4N48)", "r²SCAN+rVV10": 23.3, "r²SCAN": 20.8, "PBEsol": 27.3, "LDA": 31.5, "HSE06": 23.0}], "agreement": {"margin": 0.15, "all methods": {"on_each_member's_sign": {"agree": 4, "disagree": 0}, "on_each_pair's_order": {"agree": 3, "disagree": 0, "too_close_to_tell": 3}}, "r²SCAN against r²SCAN+rVV10": {"on_each_member's_sign": {"agree": 4, "disagree": 0}, "on_each_pair's_order": {"agree": 4, "disagree": 0, "too_close_to_tell": 2}, "mean_difference": -1.92, "mean_absolute_difference_as_percent_of_the_mean_size": 9.0, "mean_absolute_difference_in_changes_between_members_as_percent_of_their_mean_size": 32.9}, "PBEsol against r²SCAN+rVV10": {"on_each_member's_sign": {"agree": 4, "disagree": 0}, "on_each_pair's_order": {"agree": 4, "disagree": 0, "too_close_to_tell": 2}, "mean_difference": 3.18, "mean_absolute_difference_as_percent_of_the_mean_size": 14.8, "mean_absolute_difference_in_changes_between_members_as_percent_of_their_mean_size": 48.7}, "LDA against r²SCAN+rVV10": {"on_each_member's_sign": {"agree": 4, "disagree": 0}, "on_each_pair's_order": {"agree": 3, "disagree": 0, "too_close_to_tell": 3}, "mean_difference": 6.1, "mean_absolute_difference_as_percent_of_the_mean_size": 28.4, "mean_absolute_difference_in_changes_between_members_as_percent_of_their_mean_size": 115.8}, "HSE06 against r²SCAN+rVV10": {"on_each_member's_sign": {"agree": 4, "disagree": 0}, "on_each_pair's_order": {"agree": 4, "disagree": 0, "too_close_to_tell": 2}, "mean_difference": 0.1, "mean_absolute_difference_as_percent_of_the_mean_size": 1.2, "mean_absolute_difference_in_changes_between_members_as_percent_of_their_mean_size": 31.6}}}, {"quantity": "the wurtzite phase's C33, in GPa", "methods_and_checks": ["DFT, for one domain at 0 K, from structures that the learned potential PET-MAD proposed. Each functional has its own relaxations. Against measurements, the stiffness of stress-free cells in r²SCAN+rVV10 had errors of −16 to +14% (19 values) in AlN and its alloys."], "members": [{"member": "n = 0 (Al32Sc16N48)", "r²SCAN+rVV10": 209.0, "r²SCAN": 213.0, "PBEsol": 185.0, "LDA": 187.0, "HSE06": 208.0}, {"member": "n = 1 (Al30Sc16SiMgN48)", "r²SCAN+rVV10": 208.0, "r²SCAN": 212.0, "PBEsol": 185.0, "LDA": 186.0, "HSE06": 208.0}, {"member": "n = 2 (Al28Sc16Si2Mg2N48)", "r²SCAN+rVV10": 204.0, "r²SCAN": 209.0, "PBEsol": 181.0, "LDA": 182.0, "HSE06": 205.0}, {"member": "n = 4 (Al24Sc16Si4Mg4N48)", "r²SCAN+rVV10": 190.0, "r²SCAN": 197.0, "PBEsol": 166.0, "LDA": 162.0, "HSE06": 192.0}], "agreement": {"margin": 1.5, "all methods": {"on_each_member's_sign": {"agree": 4, "disagree": 0}, "on_each_pair's_order": {"agree": 5, "disagree": 0, "too_close_to_tell": 1}}, "r²SCAN against r²SCAN+rVV10": {"on_each_member's_sign": {"agree": 4, "disagree": 0}, "on_each_pair's_order": {"agree": 5, "disagree": 0, "too_close_to_tell": 1}, "mean_difference": 5.0, "mean_absolute_difference_as_percent_of_the_mean_size": 2.5, "mean_absolute_difference_in_changes_between_members_as_percent_of_their_mean_size": 16.4}, "PBEsol against r²SCAN+rVV10": {"on_each_member's_sign": {"agree": 4, "disagree": 0}, "on_each_pair's_order": {"agree": 5, "disagree": 0, "too_close_to_tell": 1}, "mean_difference": -23.5, "mean_absolute_difference_as_percent_of_the_mean_size": 11.6, "mean_absolute_difference_in_changes_between_members_as_percent_of_their_mean_size": 6.6}, "LDA against r²SCAN+rVV10": {"on_each_member's_sign": {"agree": 4, "disagree": 0}, "on_each_pair's_order": {"agree": 5, "disagree": 0, "too_close_to_tell": 1}, "mean_difference": -23.5, "mean_absolute_difference_as_percent_of_the_mean_size": 11.6, "mean_absolute_difference_in_changes_between_members_as_percent_of_their_mean_size": 29.5}, "HSE06 against r²SCAN+rVV10": {"on_each_member's_sign": {"agree": 4, "disagree": 0}, "on_each_pair's_order": {"agree": 5, "disagree": 0, "too_close_to_tell": 1}, "mean_difference": 0.5, "mean_absolute_difference_as_percent_of_the_mean_size": 0.5, "mean_absolute_difference_in_changes_between_members_as_percent_of_their_mean_size": 16.4}}}]}